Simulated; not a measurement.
{"formula": "Sr3Sb4S9", "space_group": "Pna2_1", "property": "orbital make-up of the electronic states", "method": {"name": "r²SCAN+rVV10, with Löwdin's projections of the states", "program": "our DFT code", "known_error": "In our tests on 61 crystals, our DFT code and VASP agreed within 0.05 eV on a centre and 1 point on a share nine times in ten, but another choice of orbitals often changes a share by 10 to 60% of itself, and typically moves a centre by 0.1 eV, or by 0.3 for an early metal's d and 0.7 for a metal's p."}, "notes": ["Our DFT code projects the states on free atoms' orbitals, made orthogonal by Löwdin's method, and our own script averages over energy, so counts and shares are approximate.", "A shell's centre is the mean energy of the middle 80% of its filled states, over all its element's atoms, and its marks are the means around their 10% and 90% points. Its count includes its share of the bonds, so a formally empty shell has one too.", "Energies are from the valence-band top, and states are counted down to −17 eV. A shell may have gaps between its marks, so its centre is a mean and needn't be a level. Weight in a distant band can pull a mark far out, and the centre too.", "The shares of the highest filled and the lowest empty state are means over any states that are degenerate with them. Those within 0.3 eV can differ, since a flatter band nearby can outweigh that state.", "The rest of the states lies in shells that aren't named, such as most elements' outer s, or in no orbital, as between the atoms. Most metals' empty p shells aren't projected on, so their neighbours' counts and shares take in part of that weight.", "The empty d shell of Sr is projected on for the shares, and not for the counts.", "The d shell of Sr is wide enough to take in part of the neighbours' states, so its weight in the filled states can be too high.", "These states are calculated without spin–orbit coupling, which would split Sb 5p.", "The remaining notes are on the crystal's structure and ground state.", "The gap in r²SCAN+rVV10 is typically 20 to 30% too narrow, by our tests."], "structure": {"cell": {"a": 16.401, "b": 24.094, "c": 4.055}, "sites": [["Sr", "4a", 0.0563, 0.2336, 0], ["Sr", "4a", 0.1231, 0.0543, -0.0083], ["Sr", "4a", 0.1732, 0.6742, 0.5197], ["Sb", "4a", 0.0326, 0.3924, 0.5785], ["Sb", "4a", 0.0914, 0.8938, 0.9256], ["Sb", "4a", 0.1636, 0.5084, 0.0545], ["Sb", "4a", 0.2473, 0.3223, 0.5957], ["S", "4a", 0.0385, 0.6966, 0.0142], ["S", "4a", 0.0495, 0.1377, 0.4754], ["S", "4a", 0.0614, 0.5693, 0.5011], ["S", "4a", 0.0629, 0.963, 0.4824], ["S", "4a", 0.1351, 0.8043, 0.5057], ["S", "4a", 0.136, 0.3478, 0.006], ["S", "4a", 0.2044, 0.2261, 0.5363], ["S", "4a", 0.2425, 0.4668, 0.5129], ["S", "4a", 0.248, 0.5915, 0.0114]], "relaxed_in": "r²SCAN+rVV10", "starting_structure": "a measured one from the Crystallography Open Database"}, "values": {"filled_shells": {"Sb 5s": {"electrons_per_atom": 1.8, "centre_eV": -8.26, "lower_mark_eV": -13.4, "upper_mark_eV": -1.1}, "Sb 5p": {"electrons_per_atom": 2.4, "centre_eV": null, "lower_mark_eV": null, "upper_mark_eV": -1.4}, "S 3p": {"electrons_per_atom": 4.9, "centre_eV": -2.38, "lower_mark_eV": -5.1, "upper_mark_eV": -0.8}}, "shares_within_0.3_eV_of_the_valence_band_top_percent": {"S 3p": 69, "Sb 5s": 15, "Sb 5p": 10, "Sr 4d": 3, "the rest": 3}, "shares_within_0.3_eV_of_the_conduction_band_bottom_percent": {"Sb 5p": 57, "S 3p": 20, "Sr 4d": 4, "Sb 5s": 2, "the rest": 17}, "shares_of_the_highest_filled_state_percent": {"S 3p": 68, "Sb 5s": 14, "Sb 5p": 12, "Sr 4d": 3, "the rest": 3}, "shares_of_the_lowest_empty_state_percent": {"Sb 5p": 58, "S 3p": 19, "Sb 5s": 4, "Sr 4d": 2, "the rest": 17}}, "ground_state": {"method": "r²SCAN+rVV10", "program": "our DFT code", "energy_above_hull_meV_per_atom": 0, "magnetic_order": "none"}, "notes_on_the_results": {"notes": ["Part of Sb 5p lies far down, among the s bands, which pull its lower mark down to −12.3 eV, and can pull its centre too, which comes out at −4.51 eV, so neither is given as a value."]}, "run_times": {"this_property": ["Our DFT code, r²SCAN+rVV10 single point with density of states, 2 runs (64 atoms, 54 k-points, 168-point k-mesh for the density of states): 27 to 28 min each on 16 vCPUs (AMD EPYC).", "Of these, the runs added for the analysis of the shells (methods run: r²SCAN+rVV10) used 7.4 vCPU-hours.", "Of these, the runs added for the analysis of the band edges (methods run: r²SCAN+rVV10) used 7.2 vCPU-hours.", "A calculation may also rest on runs that weren't added for it."]}}